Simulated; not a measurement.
{"formula": "La3Sn7", "space_group": "Cmmm", "property": "surface energy and work function", "of": {"face": "(0 0 1)", "terminations": ["2 Sn (out of 5 Sn), with La3Sn2 at 2.35 Å beneath it as cut", "3 Sn (out of 5 Sn), with La3Sn2 at 2.35 Å beneath it as cut"]}, "method": {"name": "r²SCAN on a slab", "program": "dft", "known_error": "In our r²SCAN tests, work functions were 0.2 eV too low on average and up to 0.7 (37 faces of 16 crystals), and five elements' mean surface energies within 21% of measurement; compounds' are untested."}, "notes": ["The surface stress is rough: in our test on one face of a metal, it went from 0.8 to 1.9 N/m with the mesh and the thickness.", "The cut shares one plane's atoms unevenly between the two sides, and a face that ends in a whole plane can have very different values.", "The cut breaks 19.5 La–Sn (3.28 to 3.62 Å) and 13.0 Sn–Sn (3.28 to 3.42 Å) bonds per nm², for the two new faces together.", "The slab's two sides differ, so its energy and stress are their means, and any pair of numbers is in the order of the terminations.", "The slab is bare and stoichiometric. A learned potential (PET-OMat) chose its cut and starting positions, from which r²SCAN relaxed it, with its middle held. A reconstruction may have been missed, and no other thickness was tried.", "The values leave out spin–orbit coupling."], "values": {"mean_surface_energy_J_per_m2": 0.91, "work_function_eV": [3.9, 4.38], "mean_tensile_surface_stress_averaged_over_directions_N_per_m": 0.8, "outer_atoms_move_out_from_slab_middle_A": [{"Sn": 0.09}, {"Sn": {"least": -0.07, "greatest": 0.36}}]}, "structure": {"cell": {"a": 4.582, "b": 26.847, "c": 4.692}, "sites": [["La", "2a", 0, 0, 0], ["La", "4i", 0, 0.183, 0], ["Sn", "2c", 0.5, 0, 0.5], ["Sn", "4i", 0, 0.4072, 0], ["Sn", "4j", 0, 0.0939, 0.5], ["Sn", "4j", 0, 0.2858, 0.5]], "relaxed_in": "r²SCAN", "starting_structure": "a measured one from the Crystallography Open Database", "slab": {"atoms": 30, "thickness_A": 14.1, "surface_cell": {"a": 4.58, "b": 13.62, "gamma": 99.7}}}, "ground_state": {"method": "r²SCAN", "program": "dft", "energy_above_hull_meV_per_atom": 1, "magnetic_order": "none"}, "notes_on_the_results": {"notes": ["Another cut of this face gives 0.9 J/m², as the mean of its two sides."]}, "run_times": {"this_property": ["The learned potential PET-OMat, first guess at the structure, which DFT may not use (10 atoms): 10 s on 4 vCPUs (AMD EPYC).", "The learned potential PET-OMat, screening and relaxations of candidate slabs, 3 runs (at most 112 atoms): from 23 s (1 face) to 3.4 min (14 faces) on 16 vCPUs (Intel Xeon), summing to 4.2 min.", "r²SCAN relaxation in a fixed cell, 4 runs (cell with vacuum): from 17 s (10 atoms, 64 k-points, 5 steps) to 2.3 min (30 atoms, 24 k-points, 7 steps) on 16 vCPUs (AMD EPYC), summing to 5.3 min.", "r²SCAN single point, 6 runs: from 21 s (10 atoms, 720 k-points) to 1.8 min (30 atoms, 48 k-points, cell with vacuum) on 16 vCPUs (AMD EPYC), summing to 5.5 min.", "r²SCAN single point (10 atoms, 144 k-points, cell with vacuum): 44 s on 4 vCPUs (AMD EPYC).", "Together these used 4.0 vCPU-hours.", "These runs were for 4 cuts of its faces together."]}}